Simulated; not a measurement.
{"formula": "C18H21O6P", "space_group": "P1", "property": "relaxed structure and formation energy", "method": {"name": "r²SCAN+rVV10", "program": "dft", "known_error": "On molecular and organic crystals with hydrogen in our tests, none with a Hubbard U, it put 14 formation energies 0.1 eV per atom below their measured enthalpies, and made volumes 5% too small, on average. Its competing phases and elements may have used any of our builds. Put on one zero, their energies agreed within 0.13 meV per atom in nine of ten, but about one magnetic run in fifty ended in another state."}, "notes": ["The hull is built from a list of measured and predicted phases of these elements, in the same method. Most of those were relaxed by a learned potential and then loosely by DFT, which in a few left the potential's cell as it was.", "The formation energy leaves out zero-point energy, which matters with so much hydrogen.", "The cohesive energy is relative to free atoms, and not to free molecules.", "An organic compound can lie far above the hull and still keep, since its bonds change only over high barriers.", "The groups are judged by their atoms' distances, and leave out bonds to metals.", "A label such as C1 counts that element's sites, in the structure's order.", "The formation energy is relative to graphite, H₂ molecules, black P (measured enthalpies usually start from red P or else from white P, which lies higher) and O₂ molecules.", "Our list of phases has no other structure of this formula, so none was compared.", "In a crystal of molecules, the gap in r²SCAN+rVV10 was typically 35 to 45% narrower than by G₀W₀ in our tests."], "caution": "Some of these results are doubtful; see the notes after them.", "structure": {"cell": {"a": 7.116, "b": 7.706, "c": 8.388, "alpha": 70.85, "beta": 87.49, "gamma": 77.8}, "sites": [["C", "1a", 0, 0, 0], ["C", "1a", -0.068, 0.9475, 0.1784], ["C", "1a", 0.0163, 0.3063, 0.3745], ["C", "1a", 0.0665, 0.5332, 0.7162], ["C", "1a", 0.0831, 0.3561, 0.2097], ["C", "1a", 0.1628, 0.6588, 0.7741], ["C", "1a", 0.1232, 0.1528, 0.4991], ["C", "1a", 0.2525, 0.2526, 0.17], ["C", "1a", 0.2921, 0.0493, 0.4584], ["C", "1a", 0.3569, 0.098, 0.2941], ["C", "1a", 0.492, 0.4547, 0.4427], ["C", "1a", 0.5511, 0.8584, 0.9646], ["C", "1a", 0.6039, 0.7425, 0.8713], ["C", "1a", 0.5939, 0.359, 0.6113], ["C", "1a", 0.6165, 0.572, 0.1454], ["C", "1a", 0.644, 0.5561, 0.9889], ["C", "1a", 0.6492, 0.4327, 0.3167], ["C", "1a", 0.8349, 0.4219, 0.4169], ["H", "1a", -0.0118, 0.1518, 0.95], ["H", "1a", 0.0027, 0.4771, 0.1135], ["H", "1a", 0.0819, 0.8032, 0.7269], ["H", "1a", 0.1499, 0.9314, 0.9949], ["H", "1a", 0.0746, 0.1152, 0.6276], ["H", "1a", 0.0212, 0.9815, 0.2619], ["H", "1a", 0.1711, 0.6153, 0.9116], ["H", "1a", 0.1467, 0.388, 0.758], ["H", "1a", 0.309, 0.6523, 0.7288], ["H", "1a", 0.3036, 0.2931, 0.0418], ["H", "1a", 0.3747, 0.93, 0.5547], ["H", "1a", 0.3705, 0.393, 0.4333], ["H", "1a", 0.437, 0.6022, 0.4305], ["H", "1a", 0.509, 1.0089, 0.933], ["H", "1a", 0.4874, 0.0133, 0.2659], ["H", "1a", 0.6165, 0.7826, 0.7359], ["H", "1a", 0.6654, 0.2939, 0.3028], ["H", "1a", 0.6859, 0.4265, 0.9605], ["H", "1a", 0.9109, -0.0392, 0.9203], ["H", "1a", 0.7822, 1.0161, 0.1852], ["H", "1a", 0.9189, 0.5387, 0.7581], ["P", "1a", 0.8752, 0.6499, 0.4224], ["O", "1a", 0.0662, 0.5952, 0.5324], ["O", "1a", 0.529, 0.3067, 0.7496], ["O", "1a", 0.5567, 0.7567, 0.1322], ["O", "1a", 0.7079, 0.7559, 0.4846], ["O", "1a", 0.7883, 0.333, 0.5918], ["O", "1a", 0.9435, 0.7449, 0.2397]], "relaxed_in": "r²SCAN+rVV10", "before_relaxation": {"source": "a measured one from the Crystallography Open Database", "space_group": "P1", "cell": {"a": 7.175, "b": 7.962, "c": 8.55, "alpha": 69.51, "beta": 84.35, "gamma": 75.72}, "sites": [["C", "1a", 0, 0, 0], ["C", "1a", 0.007, 0.9081, 0.1834], ["C", "1a", 0.0493, 0.3001, 0.3542], ["C", "1a", 0.0798, 0.5277, 0.6925], ["C", "1a", 0.1161, 0.353, 0.1899], ["C", "1a", 0.1427, 0.671, 0.7358], ["C", "1a", 0.1584, 0.1472, 0.4732], ["C", "1a", 0.2892, 0.256, 0.1445], ["C", "1a", 0.3312, 0.0505, 0.4269], ["C", "1a", 0.3968, 0.1037, 0.2627], ["C", "1a", 0.5206, 0.4354, 0.4399], ["C", "1a", 0.5522, 0.8337, 0.9576], ["C", "1a", 0.607, 0.7195, 0.8697], ["C", "1a", 0.6228, 0.3406, 0.604], ["C", "1a", 0.641, 0.5568, 0.14], ["C", "1a", 0.6627, 0.5396, 0.9875], ["C", "1a", 0.6804, 0.418, 0.3102], ["C", "1a", 0.8621, 0.4098, 0.4022], ["H", "1a", 0.0224, 0.1239, 0.9716], ["H", "1a", 0.0428, 0.4566, 0.1079], ["H", "1a", 0.0471, 0.7879, 0.6969], ["H", "1a", 0.0996, 0.9282, 0.9468], ["H", "1a", 0.1146, 0.1093, 0.5859], ["H", "1a", 0.1379, 0.89, 0.2232], ["H", "1a", 0.155, 0.6322, 0.8572], ["H", "1a", 0.1679, 0.4062, 0.7422], ["H", "1a", 0.2672, 0.6869, 0.682], ["H", "1a", 0.3339, 0.2942, 0.0321], ["H", "1a", 0.4051, 0.9469, 0.5085], ["H", "1a", 0.4193, 0.3738, 0.4325], ["H", "1a", 0.4615, 0.5663, 0.4246], ["H", "1a", 0.5067, 0.9633, 0.9105], ["H", "1a", 0.5144, 0.0364, 0.2315], ["H", "1a", 0.6083, 0.7524, 0.7516], ["H", "1a", 0.6957, 0.2942, 0.2995], ["H", "1a", 0.7069, 0.4284, 0.9636], ["H", "1a", 0.8733, 0.0088, 0.96], ["H", "1a", 0.9156, 0.9864, 0.2382], ["H", "1a", 0.9486, 0.5193, 0.7374], ["P", "1a", 0.8916, 0.6322, 0.4089], ["O", "1a", 0.0815, 0.5787, 0.5108], ["O", "1a", 0.5586, 0.2863, 0.7421], ["O", "1a", 0.571, 0.7367, 0.1262], ["O", "1a", 0.7215, 0.7292, 0.4781], ["O", "1a", 0.8173, 0.3173, 0.5773], ["O", "1a", 0.9571, 0.7315, 0.2268]]}}, "values": {"formation_energy_eV_per_atom": -0.325, "energy_above_hull_meV_per_atom": 200, "cohesive_energy_eV_per_atom": 4.86, "band_gap_eV": 4.12, "gap_is_direct": false, "least_direct_gap_eV": 4.13, "density_g_per_cm3": 1.43, "volume_Å3_per_atom": 9.23, "magnetic_order": "none", "covalent_groups_of_non_metals_per_formula_unit": {"C18H21O6P": 1}, "dimensions_of_bonding": 0, "is_polar": true, "nearest_neighbours_Å": {"C–H": 1.08, "C–O": 1.2, "C–C": 1.36, "P–O": 1.47}, "neighbours": {"C1 and C6": "3 H at 1.09 Å and 1 C at 1.50 Å", "C2 and C4": "2 H at 1.09 Å (109 to 110° apart), 1 O at 1.46 Å and 1 C at 1.50 Å (O–C–C 108°)", "C3": "3 C (2 at 1.40 and 1 at 1.51 Å)", "C5, C7, C8, C9, C10, C13 and C16": "1 H at 1.08 to 1.09 Å and 2 C at 1.36 to 1.43 Å (C–C–C 106 to 121°)", "C11": "2 H at 1.09 Å (108° apart) and 2 C at 1.50 and 1.53 Å (C–C–C 104°)", "C12": "1 H at 1.08 Å, 1 C at 1.36 Å and 1 O at 1.36 Å (C–C–O 110°)", "C14": "2 O at 1.20 and 1.37 Å and 1 C at 1.50 Å", "C15": "2 C at 1.36 and 1.48 Å and 1 O at 1.37 Å", "C17": "1 H at 1.10 Å and 3 C (1 at 1.48, 1 at 1.53 and 1 at 1.57 Å)", "C18": "1 O at 1.46 Å, 2 C at 1.51 and 1.57 Å and 1 P at 1.85 Å", "H1, H2, H3, H4, H5, H6, H7, H8, H9, H10, H11, H12, H13, H14, H15, H16, H17, H18, H19, H20 and H21": "1 C at 1.08 to 1.10 Å", "P": "3 O (1 at 1.47, 1 at 1.57 and 1 at 1.58 Å) and 1 C at 1.85 Å", "O1 and O6": "1 C at 1.46 Å and 1 P at 1.57 to 1.58 Å (C–O–P 119 to 122°)", "O2": "1 C at 1.20 Å", "O3 and O5": "2 C at 1.36 to 1.46 Å (107 to 111° apart)", "O4": "1 P at 1.47 Å"}, "lowest_mixture_of_other_formulas": [{"formula": "CH4", "space_group": "I-43m", "share_of_atoms": 0.38, "formation_energy_eV_per_atom": -0.258, "structure_is_from": "the Materials Project"}, {"formula": "C", "share_of_atoms": 0.315}, {"formula": "(H3PO4)2·H2O", "space_group": "P2_1/c", "share_of_atoms": 0.206, "formation_energy_eV_per_atom": -1.559, "structure_is_from": "the Materials Project"}, {"formula": "H2O", "space_group": "R-3", "share_of_atoms": 0.098, "formation_energy_eV_per_atom": -1.067, "structure_is_from": "the Materials Project"}], "energy_above_that_mixture_meV_per_atom": 200}, "measured": ["The calculation began from the structure of COD 4120679 (Jang et al., Journal of the American Chemical Society, 2014, doi:10.1021/ja410932t).", "Measured: volume 9.64 Å³/atom (100 K, diffraction)."], "notes_on_the_results": {"notes": ["DFT reaches this structure both by itself and after a learned potential has taken the relaxation's first steps. No distortion of lower symmetry was looked for, except any that an order of spins or orbitals brings, so the crystal may be unstable against one.", "The crystal's relaxation moved far from the starting structure.", "The strongest bonds, judged by their lengths, form separate C₁₈H₂₁PO₆ groups, and the shortest contact between those is H–H at 2.15 Å. Between atoms other than H it is C–O at 3.14 Å.", "No moments survive from a start with parallel spins.", "The band gap is indirect, from the zone-boundary point k = (0, 0, 0.5) to the zone-boundary point k = (0.5, 0.5, 0). The least direct gap lies at the zone-boundary point k = (0.5, 0.5, 0). Here k is in the reciprocal axes of the conventional cell."]}, "run_times": {"relaxation_and_ground_state": ["The learned potential PET-MAD, first guess at the structure, which DFT may not use (46 atoms): 38 s on 4 vCPUs (AMD EPYC).", "r²SCAN+rVV10 single point, 2 runs (46 atoms, 24 k-points, spin-polarised): 16 s each on 16 vCPUs (AMD EPYC).", "r²SCAN+rVV10 relaxation, 4 runs (46 atoms): from 12 s (24 k-points, 2 steps) to 46 s (24 k-points, 17 steps) on 16 vCPUs (AMD EPYC), summing to 2.0 min.", "r²SCAN+rVV10 single point with band energies, 2 runs (46 atoms, 24 k-points): 19 s (bands at 45 k-points) and 37 s (bands at 114 k-points) on 16 vCPUs (AMD EPYC).", "Together these used 58 vCPU-minutes."]}}